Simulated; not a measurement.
{"formula": "LaGeTe3", "space_group": "P2_1/c", "property": "effective masses", "method": {"name": "r²SCAN+rVV10 without spin–orbit coupling or phonons, as the bare bands' conductivity masses, averaged over each edge's carriers at 300 K", "program": "The DFT code and BoltzTraP2 26.3.1", "known_error": "In our tests against HSE06 with spin–orbit coupling, r²SCAN's mean masses were 8% off for the electrons of 12 semiconductors and 13% off for the holes of nine, which were mostly too light."}, "notes": ["A carrier's mass is the harmonic mean over directions.", "The distance to the next band is the least at one k-point, among the states within 0.1 eV of the edge.", "Spin–orbit coupling on its heavy atoms can change the masses markedly.", "Coordinates of k are in the reciprocal axes of the conventional cell.", "The remaining notes are on the crystal's structure and ground state.", "Without spin–orbit coupling, a narrow gap in r²SCAN+rVV10 of a compound of Sb, Te, Hg or Tl can be too wide as well as too narrow.", "With spin–orbit coupling a gap in r²SCAN+rVV10 is usually too narrow, so it needn't be nearer the real one than the gap without."], "caution": "The crystal's structure or ground state is in some doubt; see the notes after the results.", "structure": {"cell": {"a": 7.444, "b": 8.519, "c": 12.468, "beta": 124.4}, "sites": [["La", "4e", 0.2093, 0.1235, 0.2504], ["Ge", "4e", 0.1408, 0.5952, 0.066], ["Te", "4e", 0.0923, 0.1784, 0.9385], ["Te", "4e", 0.2912, 0.6927, 0.9358], ["Te", "4e", 0.4258, 0.033, 0.7839]], "relaxed_in": "r²SCAN+rVV10", "starting_structure": "a calculated one from the Alexandria database"}, "values": {"electron_mass_mₑ": 0.66, "electron_masses_by_direction_mₑ": {"at 9° from the normal to the bc plane": 0.36, "along b": 0.78, "at 9° from c": 2.2}, "electron_density_of_states_mass_mₑ": 0.81, "effective_density_of_conduction_states_at_300_K_per_cm3": 1.8e+19, "conduction_bottom_at": "zone-boundary point k = (0.5, 0, 0)", "distance_to_the_next_conduction_band_eV": 0.3, "hole_mass_mₑ": 0.75, "hole_masses_by_direction_mₑ": {"normal to the ab plane": 0.45, "along b": 0.8, "along a": 1.9}, "hole_density_of_states_mass_mₑ": 1.2, "effective_density_of_valence_states_at_300_K_per_cm3": 3.3e+19, "valence_top_at": "near k = (0, 0.07, 0)", "distance_to_the_next_valence_band_eV": 0.0}, "ground_state": {"method": "r²SCAN+rVV10", "program": "dft", "energy_above_hull_meV_per_atom": 39, "magnetic_order": "none"}, "notes_on_the_results": {"notes": ["The remaining notes are on the crystal's structure and ground state.", "The ground state's band edges weren't searched for again with spin–orbit coupling, so its gap with that may be too wide."]}, "run_times": {"this_property": ["r²SCAN+rVV10 single point with band energies, 6 runs (20 atoms, 18 k-points): from 31 s (bands at 237 k-points) to 2.2 min (bands at 252 k-points) on 16 vCPUs, summing to 6.5 min.", "BoltzTraP2, band interpolation and Boltzmann transport (20 atoms, 6 bands, 706 irreducible k-points): 14 s on 4 vCPUs (Intel Xeon).", "Together these used 1.7 vCPU-hours."]}}